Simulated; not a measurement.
{"formula": "VAs3O9", "space_group": "Cc", "property": "effective masses", "method": {"name": "r²SCAN+U without spin–orbit coupling or phonons, as the bare bands' conductivity masses, averaged over each edge's carriers at 300 K", "program": "The DFT code and BoltzTraP2 26.3.1"}, "notes": ["A carrier's mass is the harmonic mean over directions.", "The distance to the next band is the least at one k-point, among the states within 0.1 eV of the edge.", "The moments are held in their order, which a real crystal may have lost at 300 K. Another order, even of nearly the same energy, can halve or double a heavy mass.", "Values are capped at 50 mₑ. A heavier mass is only rough, and the interpolation's noise can make it far too light.", "These masses can depend strongly on the U, and with the same U two codes differed by a quarter in one of our tests. Real carriers in such a crystal may hop as small polarons, which are left out.", "Coordinates of k are in the reciprocal axes of the conventional cell.", "The remaining notes are on the crystal's structure and ground state.", "In our tests on oxides, the gap in r²SCAN with a U missed measured ones by 0.5 eV on average, and was about as often too wide as too narrow.", "r²SCAN+U can choose the wrong magnetic order, or give one to a crystal that really has none."], "caution": "Some of these results are doubtful; see the notes after them.", "values": {"electron_mass_mₑ": 45, "electron_masses_by_direction_mₑ": {"along b": 34, "at 10° from the normal to the bc plane": 46, "at 10° from c": "over 50"}, "electron_density_of_states_mass_mₑ": 14, "effective_density_of_conduction_states_at_300_K_per_cm3": 1.4e+21, "conduction_bottom_at": "zone-boundary point k = (0, 0, 0.5)", "distance_to_the_next_conduction_band_of_its_spin_eV": 0.22, "hole_mass_mₑ": 29, "hole_masses_by_direction_mₑ": {"at 18° from c": 22, "at 18° from the normal to the bc plane": 30, "along b": 45}, "hole_density_of_states_mass_mₑ": 13, "effective_density_of_valence_states_at_300_K_per_cm3": 1.2e+21, "valence_top_at": "zone-boundary point k = (0.5, 0.5, 0)", "distance_to_the_next_valence_band_of_its_spin_eV": 0.07}, "structure": {"cell": {"a": 13.674, "b": 6.703, "c": 9.807, "beta": 127.45}, "sites": [["V", "4a", 0, 0.2334, 0], ["As", "4a", 0.1306, 0.4193, 0.8174], ["As", "4a", 0.2605, 0.0446, 0.7709], ["As", "4a", 0.3684, 0.3974, 0.6806], ["O", "4a", 0.0184, 0.3356, 0.8185], ["O", "4a", 0.0993, 0.4659, 0.1458], ["O", "4a", 0.1371, 0.0359, 0.0849], ["O", "4a", 0.2215, 0.4155, 0.4867], ["O", "4a", 0.2352, 0.2272, 0.8732], ["O", "4a", 0.35, 0.1132, 0.4276], ["O", "4a", 0.3558, 0.1563, 0.7323], ["O", "4a", 0.3766, 0.4541, 0.3209], ["O", "4a", 0.4851, 0.3945, 0.6724]], "relaxed_in": "r²SCAN+U (U = 1 eV on V)", "starting_structure": "a calculated one from the Alexandria database"}, "ground_state": {"method": "r²SCAN+U", "program": "dft", "energy_above_hull_meV_per_atom": 34, "magnetic_order": "antiferromagnetic"}, "notes_on_the_results": {"notes": ["Electrons, whose edge lies at the zone-boundary point k = (0, 0, 0.5): 33.6 mₑ along b, 45.9 at 10° from the normal to the bc plane and 67 at 10° from c, with a harmonic mean of 45.1. Their density-of-states mass, with all bands and valleys, is 14.4 mₑ. At the edge's own wavevector, the next band of its spin lies 0.82 eV higher. Among the states within 0.1 eV of the edge, that vertical distance falls to about 0.22 eV.", "HSE06 puts the conduction bottom at Γ, so the electrons' masses may differ from these.", "The gap of these bands, 1.82 eV, is well under HSE06's, 3.38, but HSE06 can overstate the gaps of such compounds, so either may be the nearer."], "on_the_method": {"known_error": "We have no test on magnets or on bands as narrow as its electrons' and holes', whose masses depend strongly on the functional and the U, and whose real carriers often hop as small polarons."}}, "run_times": {"this_property": ["r²SCAN+U single point with band energies, 5 runs (26 atoms, 144 k-points, spin-polarised): from 75 s (bands at 7 k-points) to 4.2 min (bands at 320 k-points) on 16 vCPUs (AMD EPYC), summing to 13 min.", "BoltzTraP2, band interpolation and Boltzmann transport (26 atoms, 8 bands, 295 irreducible k-points): 8 s on 4 vCPUs (Intel Xeon).", "Together these used 3.5 vCPU-hours."]}}